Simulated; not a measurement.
{"formula": "YPdAuSi2", "space_group": "I-4m2", "property": "plasma frequency and Fermi velocity", "method": {"name": "r²SCAN", "program": "The DFT code and BoltzTraP2 26.3.1", "known_error": "In our tests on 28 metals, its plasma frequencies missed the measured ones by 13% in the median and were mostly too high, most of all in the magnets Fe and FeSn, at 1.7 and 2.6 times the measured."}, "notes": ["BoltzTraP2 interpolated the bands from 210 irreducible k-points. The sums over the Fermi surface are at 300 K, without spin–orbit coupling. The plasma frequency is Drude's, unscreened. All electrons are taken to have one mean free path λ, which isn't calculated. Correlations that make electrons heavier are left out."], "structure": {"cell": {"a": 4.162, "c": 10.147}, "sites": [["Y", "2a", 0, 0, 0], ["Pd", "2c", 0, 0.5, 0.25], ["Au", "2d", 0, 0.5, 0.75], ["Si", "4e", 0, 0, 0.3868]], "relaxed_in": "r²SCAN", "starting_structure": "a calculated one from the Open Quantum Materials Database"}, "values": {"plasma_frequency_eV": 5.52, "rms_fermi_velocity_1e5_m_per_s": 8.42, "resistivity_times_mean_free_path_1e-16_ohm_m2": 13.9, "lowest_plasma_frequency_eV": 5.0, "highest_plasma_frequency_eV": 6.42, "resistivity_times_mean_free_path_along_best_axis_1e-16_ohm_m2": 10.5, "resistivity_times_mean_free_path_along_worst_axis_1e-16_ohm_m2": 16.7}, "ground_state": {"method": "r²SCAN", "program": "dft", "energy_above_hull_meV_per_atom": 0, "magnetic_order": "none"}, "notes_on_the_results": {"notes": ["The plasma frequency is 5.00 eV in the ab plane and 6.42 along c, with a root mean square of 5.52. On their own k-mesh, these sums have 0.29 states per eV and atom at the Fermi level.", "The resistivity times λ is 16.7 × 10⁻¹⁶ Ω m² in the ab plane and 10.5 along c, with a harmonic mean of 13.9."]}, "run_times": {"this_property": ["r²SCAN single point with band energies, 3 runs (5 atoms, 512 k-points): from 14 s (bands at 89 k-points) to 25 s (bands at 320 k-points) on 4 vCPUs (AMD EPYC), summing to 59 s.", "BoltzTraP2, band interpolation and Boltzmann transport, 2 runs (5 atoms, 3 bands): 10 s (89 irreducible k-points) and 10 s (210 irreducible k-points) on 4 vCPUs (AMD EPYC).", "Together these used 5.3 vCPU-minutes."]}}